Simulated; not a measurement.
{"formula": "Sm2Te4O11", "space_group": "C2/c", "property": "refractive index and optical absorption", "method": {"name": "r²SCAN by independent particles, moved to HSE06's gap, without excitons, local fields, phonons or spin–orbit coupling", "program": "our DFT code"}, "notes": ["Local fields, which are strong in a molecule or a molecular ion, would lower the index most along its bonds, and can halve the birefringence. If p, d or f levels of Te form a band edge, spin–orbit coupling mixes them, which can brighten a weak or forbidden transition, though not one that parity forbids, and can shrink the spread between polarisations. The 4f electrons of Sm are held in the core, so every transition from or to them is missing, and the real crystal can absorb light below these onsets.", "Coordinates of k are in the reciprocal axes of the conventional cell.", "The remaining notes are on the crystal's structure and ground state.", "Sm is calculated as trivalent, with its 4f electrons held in the core, so their moment and levels are left out. Its PAW file is pslibrary's, regenerated with an added f projector that was set by agreement with VASP.", "Sm's empty 4f level may really lie below the conduction band, and narrow the gap.", "The gap in r²SCAN is usually too narrow, unless a real 4f level lies inside it.", "The ground state's values with spin–orbit coupling are our DFT code's without it, plus the changes that VASP finds in r²SCAN, since our DFT code can't add it with our PAW files that hold 4f electrons in the core."], "structure": {"cell": {"a": 12.563, "b": 5.202, "c": 16.299, "beta": 105.55}, "sites": [["Sm", "8f", 0.118, 0.2465, 0.037], ["Te", "8f", 0.1198, 0.2233, 0.6997], ["Te", "8f", 0.1304, 0.2197, 0.3736], ["O", "4e", 0, 0.6519, 0.25], ["O", "8f", 0.0245, 0.0887, 0.5982], ["O", "8f", 0.0718, 0.3831, 0.4542], ["O", "8f", 0.1462, 0.4471, 0.1694], ["O", "8f", 0.2078, 0.0418, 0.9445], ["O", "8f", 0.2525, 0.4337, 0.3733]], "relaxed_in": "r²SCAN", "starting_structure": "a measured one from the Crystallography Open Database"}, "values": {"refractive_index_at_long_wavelengths": 2.07, "electronic_permittivity": 4.28, "refractive_index_at_589_nm": 2.12, "refractive_index_at_589_nm_by_polarisation": {"at 46° from c": 1.99, "along b": 2.13, "at 30° from a": 2.24}, "birefringence_at_long_wavelengths": 0.226, "birefringence_at_589_nm": 0.252, "abbe_number": 27, "onset_of_direct_absorption_at_1_per_μm_eV": 4.8, "onset_above_band_gap_eV": 0.15, "onset_of_direct_absorption_at_10_per_μm_eV": 4.91, "direct_absorption_at_589_nm_per_μm": 0, "efficiency_of_an_ideal_solar_cell_0.5_μm_thick_by_direct_absorption_percent": 0.0}, "ground_state": {"method": "r²SCAN", "program": "our DFT code", "energy_above_hull_meV_per_atom": 0, "magnetic_order_without_4f_moments": "none"}, "notes_on_the_results": {"notes": ["Every transition is moved up by 0.80 eV, which makes the least direct gap 4.79 eV, as in HSE06. The band gap in HSE06 is 4.64 eV, and without phonons nothing is absorbed between the two.", "The transition across r²SCAN's least direct gap, at a point near k = (1, 0.39, 0), is weak: its Kane energy 2|p|²/m is 0.42 eV, as a mean over polarisations. The first transition at that point whose mean Kane energy is 1 eV or more lies 0.60 eV higher.", "Some polarisation reaches 1 per μm at 4.79 eV, and at 4.88 eV all of them do, a spread of 0.08 eV. The first polarisation lies at 35° from c and the last along b, 90° apart.", "Up to 12 eV, the mean ε₂, smoothed, has peaks of 5.4 at 6.6 eV, 5.7 at 7.4 eV and 4.6 at 9.8 eV.", "The onsets share the error of HSE06's gap. In our tests on crystals other than halides to which it gave 4 to 6 eV, HSE06 missed 14 measured band gaps by 0.4 eV on average, nearly always too narrow, and 28 edges of absorption by as much, either way."], "on_the_method": {"known_error": "We have no test with 4f electrons held in the core, and in our tests on 54 other crystals with direct gaps over 1.2 eV, it missed the refractive index measured below the gap by 3% on average."}}, "run_times": {"this_property": ["Our DFT code, HSE06 single point with band energies (34 atoms, 15 k-points, bands at 7 k-points): 7.9 min on 16 vCPUs (AMD EPYC).", "Our DFT code, r²SCAN single point with independent-particle optics, 2 runs (34 atoms, 36 k-points): 28 s (1 k-point for the optics, 81 empty bands) and 9.0 min (127 empty bands) on 16 vCPUs (AMD EPYC).", "Together these used 4.6 vCPU-hours."]}}